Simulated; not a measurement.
{"formula": "V2Rh9Cu", "space_group": "P4/mmm", "property": "magnetic ground state among collinear orders", "method": {"name": "r²SCAN", "program": "dft", "known_error": "On metals of V to Ni other than oxides and halides in our tests, it told rightly whether a magnet has a net moment or is an antiferromagnet in 82 of 96, made strong magnets' net moments 14% too large on average, and gave moments to 13 of 22 that have no magnetic order. Its competing phases and elements may have used any of our builds. Put on one zero, their energies agreed within 0.13 meV per atom in nine of ten, but about one magnetic run in fifty ended in another state."}, "structure": {"cell": {"a": 3.772, "c": 11.3}, "sites": [["V", "2g", 0, 0, 0.3273], ["Rh", "1c", 0.5, 0.5, 0], ["Rh", "2e", 0, 0.5, 0.5], ["Rh", "2h", 0.5, 0.5, 0.3352], ["Rh", "4i", 0, 0.5, 0.1706], ["Cu", "1a", 0, 0, 0]], "relaxed_in": "r²SCAN", "starting_structure": "a calculated one from the Alexandria database"}, "values": {"magnetic_order": "none", "kind_of_order_is_decided_in_this_method": true, "net_moment_μB_per_formula_unit": 0.0}, "ground_state": {"method": "r²SCAN", "program": "dft", "energy_above_hull_meV_per_atom": 14}, "notes_on_the_results": {"notes": ["No lower state came from starting with parallel or opposed spins."]}}